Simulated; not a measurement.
{"formula": "BaSrF4", "space_group": "R-3m", "property": "relaxed structure and formation energy", "method": {"name": "r²SCAN", "program": "dft", "known_error": "On oxides and halides in our tests, it missed measured formation enthalpies by 0.07 eV per atom and volumes by 1% on average. Its competing phases and elements may have used any of our builds. Put on one zero, their energies agreed within 0.13 meV per atom in nine of ten, but about one magnetic run in fifty ended in another state."}, "notes": ["A learned potential took the relaxation's first steps, and DFT finished it. No distortion of lower symmetry was looked for, except any that an order of spins or orbitals brings, so the crystal may be unstable against one.", "The hull is built from a list of measured and predicted phases of these elements, in the same method. Most of those were relaxed by a learned potential and then loosely by DFT, which in a few left the potential's cell as it was.", "A label such as F1 counts that element's sites, in the structure's order.", "The formation energy is relative to bcc Ba, fcc Sr (ferromagnetic in r²SCAN, unlike the real metal; the moments lower that metal by about 8 meV per Sr atom) and F₂ molecules.", "The gap of a halide in r²SCAN is typically 25 to 35% too narrow, by our tests."], "values": {"formation_energy_eV_per_atom": -4.195, "energy_above_hull_meV_per_atom": 17, "cohesive_energy_eV_per_atom": 5.42, "band_gap_eV": 7.32, "gap_is_direct": false, "least_direct_gap_eV": 7.4, "density_g_per_cm3": 4.63, "volume_Å3_per_atom": 17.98, "magnetic_order": "none", "dimensions_of_bonding": 3, "is_polar": false, "nearest_neighbours_Å": {"Sr–F": 2.49, "Ba–F": 2.64}, "neighbours": {"Ba": "8 F (6 at 2.64 and 2 at 2.69 Å) [BaF₈ cube]", "Sr": "8 F (2 at 2.49 and 6 at 2.57 Å) [SrF₈ cube]", "F1": "3 Sr at 2.57 Å and 1 Ba at 2.69 Å", "F2": "1 Sr at 2.49 Å and 3 Ba at 2.64 Å"}, "lowest_mixture_of_other_formulas": [{"formula": "BaF2", "space_group": "Fm-3m", "share_of_atoms": 0.5, "formation_energy_eV_per_atom": -4.183, "structure_is_from": "the Materials Project"}, {"formula": "SrF2", "space_group": "Fm-3m", "share_of_atoms": 0.5, "formation_energy_eV_per_atom": -4.24, "structure_is_from": "the Materials Project"}], "energy_above_that_mixture_meV_per_atom": 17}, "structure": {"cell": {"a": 4.244, "c": 20.75}, "sites": [["Ba", "3a", 0, 0, 0], ["Sr", "3b", 0, 0, 0.5], ["F", "6c", 0, 0, 0.1296], ["F", "6c", 0, 0, 0.3801]], "relaxed_in": "r²SCAN", "before_relaxation": {"source": "a calculated one from the Alexandria database", "space_group": "R-3m", "cell": {"a": 4.301, "c": 20.976}, "sites": [["Ba", "3a", 0, 0, 0], ["Sr", "3b", 0, 0, 0.5], ["F", "6c", 0, 0, 0.1295], ["F", "6c", 0, 0, 0.3801]]}}, "notes_on_the_results": {"notes": ["Through its 8 F, Ba shares edges with 6 Ba and 6 Sr. Through its 8 F, Sr shares edges with 6 Ba and 6 Sr.", "Another structure of this formula, one from Alexandria in space group I4_1/amd, lies 3 meV per atom below the crystal, which counts as a tie, and has nearly the same volume.", "No moments survive from a start with parallel spins.", "The band gap is indirect, from the zone-boundary point k = (0, 0.5, 1) to Γ. The least direct gap lies at Γ. Here k is in the reciprocal axes of the conventional cell."]}, "run_times": {"relaxation_and_ground_state": ["The learned potential PET-MAD, first guess at the structure, which DFT may not use (6 atoms): 13 s on 4 vCPUs (AMD EPYC).", "r²SCAN single point, 2 runs (6 atoms): 6 s (392 k-points) and 8 s (108 k-points, spin-polarised) on 4 vCPUs (Intel Xeon).", "r²SCAN relaxation (6 atoms, 108 k-points, 3 steps): 5 s on 4 vCPUs (Intel Xeon).", "r²SCAN single point with band energies, 3 runs (6 atoms, 108 k-points): from 7 s (bands at 68 k-points) to 7 s (bands at 11 k-points) on 4 vCPUs (Intel Xeon), summing to 21 s.", "Together these used 3.5 vCPU-minutes."]}}